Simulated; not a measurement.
{"formula": "K3AuO2", "space_group": "P4_2/mnm", "property": "effective masses", "method": {"name": "r²SCAN without spin–orbit coupling or phonons, as the bare bands' conductivity masses, averaged over each edge's carriers at 300 K", "program": "The DFT code and BoltzTraP2 26.3.1", "known_error": "We have no test on bands as narrow as its holes', whose masses depend strongly on the functional, and whose real carriers often hop as small polarons, while in our tests the electrons' masses of 12 semiconductors were 8% off HSE06's."}, "notes": ["A carrier's mass is the harmonic mean over directions.", "The distance to the next band is the least at one k-point, among the states within 0.1 eV of the edge.", "Spin–orbit coupling on its heavy atoms can change the masses markedly.", "Coordinates of k are in the reciprocal axes of the conventional cell.", "The remaining notes are on the crystal's structure and ground state.", "In our tests on compounds of Rh, Ir, Pd, Pt or Au with oxygen or a halogen, the gap in r²SCAN was typically 30 to 50% narrower than HSE06's, which may itself be too wide.", "With spin–orbit coupling a gap in r²SCAN is usually too narrow, so it needn't be nearer the real one than the gap without."], "caution": "The crystal's structure or ground state is in some doubt; see the notes after the results.", "values": {"electron_mass_mₑ": 2.2, "electron_masses_by_direction_mₑ": {"in the ab plane": 1.9, "along c": 3.4}, "electron_density_of_states_mass_mₑ": 5.1, "effective_density_of_conduction_states_at_300_K_per_cm3": 2.9e+20, "conduction_bottom_at": "near k = (0.21, 0.21, 0)", "distance_to_the_next_conduction_band_eV": 0.23, "hole_mass_mₑ": 8.2, "hole_masses_by_direction_mₑ": {"in the ab plane": 6.2, "along c": 24}, "hole_density_of_states_mass_mₑ": 21, "effective_density_of_valence_states_at_300_K_per_cm3": 2.4e+21, "valence_top_at": "near k = (0.21, 0.17, 0.5)", "distance_to_the_next_valence_band_eV": 0.0}, "structure": {"cell": {"a": 6.26, "c": 6.83}, "sites": [["K", "2a", 0, 0, 0], ["K", "4d", 0, 0.5, 0.25], ["Au", "2b", 0, 0, 0.5], ["O", "4f", 0.2751, 0.2751, 0]], "relaxed_in": "r²SCAN", "starting_structure": "a calculated one from the Open Quantum Materials Database"}, "ground_state": {"method": "r²SCAN", "program": "dft", "energy_above_hull_meV_per_atom": 12, "magnetic_order": "none"}, "notes_on_the_results": {"notes": ["The remaining notes are on the crystal's structure and ground state.", "The crystal lies 12 meV per atom above another structure of this formula, one built by analogy with a form of K₃CuO₂, in space group P4_12_12."]}, "run_times": {"this_property": ["r²SCAN single point with band energies, 3 runs (12 atoms, 36 k-points): from 5 s (bands at 2 k-points) to 15 s (bands at 52 k-points) on 4 vCPUs (AMD EPYC), summing to 28 s.", "r²SCAN single point with band energies, 4 runs (12 atoms, 36 k-points): from 11 s (bands at 170 k-points) to 27 s (bands at 256 k-points) on 16 vCPUs, summing to 62 s.", "BoltzTraP2, band interpolation and Boltzmann transport (12 atoms, 6 bands, 468 irreducible k-points): 12 s on 4 vCPUs (AMD EPYC).", "Together these used 19 vCPU-minutes."]}}